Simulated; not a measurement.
{"formula": "Na5AmO6", "space_group": "C2/m", "property": "lattice thermal conductivity", "of": {"temperature_K": 600}, "method": {"name": "the phonons' Boltzmann equation with three-phonon, four-phonon and isotope scattering, and wave-like tunnelling between branches, on forces from r²SCAN", "program": "The DFT code, phono3py 4.13 and FourPhonon 1.3, with our own scripts for the force constants", "known_error": "In our tests near 300 K, some in PBEsol, crystals that were too anharmonic for this method or had imaginary modes came out at 0.3 to 4 times the measured value."}, "notes": ["The crystal is taken as perfectly ordered, and any mixing of its elements on one kind of site, as in a solid solution, would usually lower the conductivity, and greatly if their masses differ widely.", "An element's sites are numbered in the order in which the structure lists them.", "Am is taken as one isotope, and the defects that radioactive decay leaves in a real crystal, which lower its conductivity, are left out.", "Wavevectors q are in the reciprocal axes of the conventional cell.", "The vibrations are calculated without spin–orbit coupling, which can shift them with such heavy atoms.", "We haven't tested the vibrations of any compound of Np, Pu, Am or Cm against measurement.", "The remaining notes are on the crystal's structure and ground state.", "Nearly all the compounds of Am from which the hull is built are copies of like elements' compounds, so a missing competing phase is likelier than usual.", "In our tests against measurement, r²SCAN bound trivalent americium too weakly, by about 0.8 eV for each Am atom, and tetravalent by 0.4. So it can make americium divalent where it really isn't.", "The gap in r²SCAN is typically 20 to 30% too narrow, by our tests."], "caution": "Some of these results are doubtful; see the notes after them.", "values": {"conductivity_W_per_m_K": null}, "structure": {"cell": {"a": 5.751, "b": 9.891, "c": 5.678, "beta": 110.51}, "sites": [["Na", "2a", 0, 0, 0], ["Na", "4g", 0, 0.326, 0], ["Na", "4h", 0, 0.1671, 0.5], ["Am", "2d", 0, 0.5, 0.5], ["O", "4i", 0.2913, 0, 0.709], ["O", "8j", 0.2171, 0.3563, 0.7228]], "relaxed_in": "r²SCAN", "starting_structure": "a guess, made by putting other elements into another crystal's structure, with its cell estimated from like compounds, by learned potentials and a fit to DFT's volumes"}, "ground_state": {"method": "r²SCAN", "program": "dft", "energy_above_hull_meV_per_atom": 3, "magnetic_order": "none"}, "notes_on_the_results": {"notes": ["The conductivity isn't settled, since at 600 K the calculated widths of its phonons are on average 10.2% of their frequencies, and we trust this perturbation theory only up to 8%. Without four-phonon scattering, whose calculated rates are unsure once they are so high, the mean width would be 4.8%. The fitted force constants give no imaginary phonon.", "The solution itself came to 1.60 W/(m K), as a mean over directions. That and the figures below may be far off, and count as no values. In our tests, crystals that were too anharmonic mostly came out at 0.4 to 0.9 times their measured conductivities, but CuI at 4 times. The force constants were fitted to the forces in 118 randomly displaced supercells, with Born charges found by perturbation theory with r²SCAN.", "By direction, the solution came to 1.56 W/(m K) along a, 1.54 along b and 1.67 along c, and its principal values are 1.54, 1.56 and 1.72. The lowest lies along b.", "The heat capacity is 3.12 MJ/(m³ K). In displacements as large as classical thermal motion's, the cubic forces are 24% of the harmonic ones. The strongest bonds set that figure, which says little of a loosely held atom. Over all the modes, most of which carry little heat, the phonons' widths are on average 10.2% of their frequencies, and would be 4.8% without four-phonon scattering. Four-phonon collisions make 25% of the scattering of those that carry the heat.", "Half of the heat is carried by phonons below 65 cm⁻¹, and nine tenths below 532, in a spectrum that reaches 668 and whose widest gap runs from 306 to 345. Half is carried by free paths of over 4.8 nm, in modes that hold 0.89% of the heat capacity. Half is carried by phonons that are faster than 2.9 km/s, and half by those that live longer than 2.0 ps. These medians follow whichever modes still carry the heat, so more scattering can raise them.", "By frequency, in steps of 100 cm⁻¹ from zero, the shares of the heat are 64, 7, 5, 2, 10 and 11%, with 2% above 600. By branch, counted from the lowest at each wavevector, the first 6 carry 8, 34, 19, 5, 1 and 1%, and the other 30 together 33%.", "These are the 8 modes with the largest shares of the heat on this mesh of 810 wavevectors, each with its number of equivalent wavevectors, its frequency, speed and lifetime, and their joint share: branch 2 at q = (0, 1/5, 1/9), ×4, 31 cm⁻¹, 3.1 km/s, 25 ps, 4.5%; branch 3 at q = (0, 0, 1/9), ×2, 35 cm⁻¹, 4.9 km/s, 14 ps, 3.6%; branch 2 at q = (1/9, 1/5, 0), ×4, 29 cm⁻¹, 3.1 km/s, 17 ps, 2.9%; branch 3 at q = (0, 1/5, 0), ×2, 33 cm⁻¹, 4.8 km/s, 12 ps, 2.9%; branch 2 at q = (0, 1/5, 0), ×2, 20 cm⁻¹, 2.9 km/s, 31 ps, 2.9%; branch 2 at q = (1/9, 0, −1/9), ×2, 23 cm⁻¹, 3.0 km/s, 30 ps, 2.9%; branch 1 at q = (1/9, 0, −1/9), ×2, 23 cm⁻¹, 2.9 km/s, 19 ps, 1.7%; branch 2 at q = (1/9, 1/5, −2/9), ×4, 46 cm⁻¹, 3.0 km/s, 12 ps, 1.6%. The modes nearest Γ also stand for the longer waves that the mesh misses, so their shares, and those of the lowest frequencies, depend on the mesh. The four-phonon rates are sampled at random, so the lifetime and share of a mode that is scattered mostly that way can be far off.", "It would be 47% higher without four-phonon scattering, the same with one isotope of each element, and 1% lower by relaxation times, which treat every collision as resisting the flow. Tunnelling between modes gives 27% of it, or 0.44 W/(m K), which is left out of the shares of the heat above. Our own correction for the longest sound waves, which phono3py's mesh samples poorly, gives 9% of the conductivity. In grains of 100 nm, whose walls scatter every phonon, it is 1.42 W/(m K), or 89% as much. That includes 0.44 W/(m K) of tunnelling, which was calculated again with the walls' scattering added to the modes' widths. Of the heat in those grains, tunnelling aside, half is carried below 82 cm⁻¹ and nine tenths below 540, and the lowest three branches carry 53%. With tunnelling, the conductivity within such a grain is 1.41 W/(m K) along a, 1.33 along b and 1.47 along c. Tunnelling isn't calculated again for the mean values without four-phonon scattering and with one isotope of each element, but is held at 0.44 W/(m K).", "By the fitted force constants, the lowest optical mode at Γ is 58 cm⁻¹, with 90% of its kinetic energy on Na (84% on Na1); and the lowest mode of the waves that double the cell, at q = (0, 0, 1/2), is 54 cm⁻¹, with 97% of its kinetic energy on Na (81% on Na1 and 15% on Na2). A mode can be low because its atoms are heavy, so these shares needn't show which atom is held most loosely.", "At 600 K its phonons are strongly damped. Heat then also shifts their frequencies, which is left out, and can change the value by a third or more.", "A separate calculation of its harmonic spectrum, by frozen waves, found no imaginary mode at its own wavevectors."]}, "run_times": {"this_property": ["Drawing of randomly displaced supercells: 2 s on 4 vCPUs (Intel Xeon).", "r²SCAN single point, 92 runs: from 16 s (36 atoms, 18 k-points) to 1.8 min (60 atoms, 16 k-points) on 16 vCPUs, summing to 65 min.", "r²SCAN single point, 30 runs: from 46 s (36 atoms, 9 k-points) to 2.3 min (48 atoms, 9 k-points) on 4 vCPUs (Intel Xeon), summing to 42 min.", "r²SCAN DFPT permittivity and Born charges with their ground state (12 atoms, 180 k-points, 6×6×6 k-mesh for the field's response in a reduced basis, 800-point k-mesh for the sum of the electric susceptibility): 4.5 min on 16 vCPUs (Intel Xeon).", "phono3py and FourPhonon, phonon Boltzmann transport with three-phonon scattering and randomly sampled four-phonon processes, after a fit of force constants to given forces (12 atoms, 810 three-phonon q-points): 6.2 min on 16 vCPUs (AMD EPYC).", "Together these used 23 vCPU-hours."]}}